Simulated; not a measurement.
{"formula": "Gd2O2(CN2)", "space_group": "P-3m1", "property": "relaxed structure and formation energy", "method": {"name": "r²SCAN", "program": "dft", "known_error": "On compounds other than oxides and halides in our tests, it missed measured formation enthalpies by 0.06 eV per atom and volumes by 1.6% on average. Its competing phases and elements may have used any of our builds. Put on one zero, their energies agreed within 0.13 meV per atom in nine of ten, but about one magnetic run in fifty ended in another state."}, "notes": ["A learned potential took the relaxation's first steps, and DFT finished it. No distortion of lower symmetry was looked for, except any that an order of spins or orbitals brings, so the crystal may be unstable against one.", "The hull is built from a list of measured and predicted phases of these elements, in the same method. Most of those were relaxed by a learned potential and then loosely by DFT, which in a few left the potential's cell as it was.", "The relaxed crystal is itself among the listed phases, one from the Materials Project.", "Its gap is called direct or indirect in the zone of the magnetic cell, which is twice as large as the crystal's primitive cell and folds its bands.", "The gap in r²SCAN is typically 20 to 30% too narrow, by our tests.", "r²SCAN can choose the wrong magnetic order, or give one to a crystal that really has none."], "caution": "Some of these results are doubtful; see the notes after them.", "structure": {"cell": {"a": 3.778, "c": 8.227}, "sites": [["Gd", "2d", "1/3", "2/3", 0.3211], ["C", "1a", 0, 0, 0], ["O", "2d", "1/3", "2/3", 0.6028], ["N", "2c", 0, 0, 0.1492]], "relaxed_in": "r²SCAN", "before_relaxation": {"source": "a calculated one from the Materials Project", "space_group": "P-3m1", "cell": {"a": 3.805, "c": 8.256}, "sites": [["Gd", "2d", "1/3", "2/3", 0.3211], ["C", "1a", 0, 0, 0], ["O", "2d", "1/3", "2/3", 0.603], ["N", "2c", 0, 0, 0.1498]]}}, "values": {"formation_energy_eV_per_atom": -2.316, "energy_above_hull_meV_per_atom": 0, "cohesive_energy_eV_per_atom": 6.73, "band_gap_eV": 4.12, "gap_is_direct": false, "least_direct_gap_eV": 4.18, "density_g_per_cm3": 6.31, "volume_Å3_per_atom": 14.53, "magnetic_order": "antiferromagnetic", "kind_of_order_is_decided_in_this_method": true, "net_moment_μB_per_formula_unit": 0.0, "dimensions_of_bonding": 3, "is_polar": false, "nearest_neighbours_Å": {"C–N": 1.23, "Gd–O": 2.27}, "neighbours": {"Gd": "4 O (3 at 2.27 and 1 at 2.32 Å) and 3 N at 2.60 Å", "C": "2 N at 1.23 Å (180° apart)", "O": "4 Gd (3 at 2.27 and 1 at 2.32 Å)", "N": "1 C at 1.23 Å and 3 Gd at 2.60 Å"}, "shortest_distances_of_other_pairs_Å": {"Gd–Gd": 3.66}, "lowest_mixture_of_other_formulas": [{"formula": "Gd2(CN2)3", "space_group": "C2/m", "share_of_atoms": 0.524, "formation_energy_eV_per_atom": -0.894, "structure_is_by_analogy": true}, {"formula": "Gd2O3", "space_group": "Ia-3", "share_of_atoms": 0.476, "formation_energy_eV_per_atom": -3.722, "structure_is_from": "the Materials Project"}], "energy_above_that_mixture_meV_per_atom": -75}, "notes_on_the_results": {"notes": ["Through its 4 O and 3 N, Gd shares edges with 9 Gd. That count leaves out C.", "The formation energy is relative to ferromagnetic hcp Gd, graphite, O₂ molecules and N₂ molecules.", "Another structure of this formula, one built by analogy with a form of Y₂CO₂N₂, in space group P6_3/mmc, lies 2 meV per atom above the crystal, which counts as a tie, and has nearly the same volume."]}, "run_times": {"relaxation_and_ground_state": ["r²SCAN single point, 13 runs (spin-polarised): from 4 s (7 atoms, 108 k-points, light settings) to 53 s (14 atoms, 288 k-points) on 4 vCPUs, summing to 3.2 min.", "r²SCAN relaxation (7 atoms, 108 k-points, spin-polarised, 5 steps): 13 s on 4 vCPUs (Intel Xeon Platinum 8488C).", "r²SCAN single point with band energies, 2 runs (14 atoms, 288 k-points, spin-polarised): 60 s (bands at 13 k-points) and 65 s (bands at 87 k-points) on 4 vCPUs (Intel Xeon).", "Together these used 22 vCPU-minutes."]}}